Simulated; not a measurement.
{"formula": "VOF", "space_group": "Pmn2_1", "property": "dielectric response", "method": {"name": "r²SCAN+U (U = 1 eV on V) finite displacements for the vibrations and the Born charges, by forces and Berry phases, and HSE06 perturbation theory for the electronic permittivity, at 0 K, in its magnetic order", "program": "dft", "known_error": "In our tests of this method on magnetic insulators in which HSE06 gave a value, most of them with a U, the electronic permittivity was typically 5% from the measured one (12 crystals, whose mean errors reached 10%), and the static one typically 7% (15, many measured at room temperature, whose mean errors reached 21%)."}, "notes": ["Perturbation theory here doesn't take r²SCAN with spin, so the electronic permittivity is HSE06's, on the same structure.", "The indices and the reflectance, at normal incidence, hold well below the gap and above the vibrations, and the polarisability is by Clausius and Mossotti's relation. A single permittivity is a mean over directions, and the single index and the reflectance follow from the mean electronic permittivity. The principal indices are listed lowest first, and the birefringence is their spread.", "Tensors have x along a and y in the plane of a and b, and a Born tensor is that of the atom at its site's listed position, with a row for each direction of the field. An element's sites are numbered in the structure's order.", "The listed frequencies are harmonic, at Γ and transverse, with each degenerate set given once, and a negative one is imaginary. Stability away from Γ wasn't calculated.", "The remaining notes are on the crystal's structure and ground state.", "In our tests on oxides, the gap in r²SCAN with a U missed measured ones by 0.5 eV on average, and was about as often too wide as too narrow.", "r²SCAN+U can choose the wrong magnetic order, or give one to a crystal that really has none."], "caution": "Some of these results are doubtful; see the notes after them.", "values": {"static_permittivity": null, "electronic_permittivity": 4.13, "ionic_permittivity": null, "refractive_index": 2.03, "principal_refractive_indices": [1.954, 2.017, 2.123], "birefringence": 0.169, "reflectance_below_the_gap": 0.116, "electronic_polarisability_Å3_per_formula_unit": 4.02, "static_permittivity_tensor": null, "electronic_permittivity_tensor": [[4.51, 0, 0], [0, 4.07, 0], [0, 0, 3.82]], "born_charges_e": [{"site": "V1", "mean": 4.29, "tensor": [[6.38, 0, 0], [0, 3.82, -1.12], [0, -0.64, 2.67]]}, {"site": "V2", "mean": 3.68, "tensor": [[4.01, -0.37, 1.89], [-0.8, 3.32, 0.49], [1.05, 0.59, 3.71]]}, {"site": "O1", "mean": -2.35, "tensor": [[-2.83, 0, 0], [0, -2.89, 1.67], [0, 0.46, -1.32]]}, {"site": "O2", "mean": -2.72, "tensor": [[-4.2, -0.85, -0.32], [0, -1.79, -0.8], [0.96, -0.98, -2.18]]}, {"site": "F1", "mean": -1.34, "tensor": [[-1.39, 0, 0], [0, -1.07, 0.54], [0, 0.74, -1.57]]}, {"site": "F2", "mean": -1.26, "tensor": [[-0.89, -0.53, -0.33], [0.02, -1.46, -0.76], [0.18, -0.68, -1.42]]}], "infrared_active_frequencies_cm-1": [-83, 109, 156, 158, 182, 196, 228, 229, 240, 257, 262, 278, 291, 299, 316, 319, 327, 333, 346, 352, 366, 369, 372, 394, 397, 407, 409, 410, 424, 431, 437, 516, 519, 588, 607, 638, 675, 679, 718], "permittivity_that_each_adds": null, "other_optical_frequencies_cm-1": [121, 166, 198, 249, 265, 308, 342, 379, 394, 498, 571, 636], "highest_polar_longitudinal_frequency_cm-1": 792}, "structure": {"cell": {"a": 9.236, "b": 4.639, "c": 4.62}, "sites": [["V", "2a", 0, 0.2274, 0], ["V", "4b", 0.1673, 0.7199, 0.4295], ["O", "2a", 0, 0.926, 0.2683], ["O", "4b", 0.1674, 0.4322, 0.1459], ["F", "2a", 0, 0.5164, 0.6496], ["F", "4b", 0.166, 0.0423, 0.7502]], "relaxed_in": "r²SCAN+U (U = 1 eV on V)", "starting_structure": "a calculated one from the Materials Project"}, "ground_state": {"method": "r²SCAN+U", "program": "dft", "energy_above_hull_meV_per_atom": 8, "magnetic_order": "ferromagnetic"}, "notes_on_the_results": {"notes": ["The static permittivity is too unsure to count as a result. A vibration at Γ is imaginary, at 83i cm⁻¹, so in r²SCAN+U the crystal would distort, unless zero-point motion or heat holds it. The ions' response holds only at a minimum. Moving the atoms along the vibration at 83i cm⁻¹ would lower the space group to Pc. From the electrons and the real vibrations alone, the static permittivity would be 15.5 along a, 10.3 along b and 10.2 along c, with a mean of 12.0. That leaves out a polar vibration that came out imaginary or at zero, so a real crystal's value may be far higher for a field along that vibration's dipole.", "The lowest optical vibration's kinetic energy is 38% V, 31% F and 31% O, and the highest one's 89% O.", "By site, the lowest vibration's kinetic energy is 30% O2, 28% F2, 23% V2 and 15% V1.", "Where the gap without exact exchange is narrow or closed, as it is here, HSE06's electronic permittivity can be far off.", "For comparison, the crystal was relaxed again and calculated wholly in PBEsol, with a U of 2.4 eV on V. Its volume there is 0.5% smaller. Its gap on the k-mesh is then 0.55 eV. That gives a mean electronic permittivity of 6.53 and a static one of 16.4, with the lowest vibration at 107 cm⁻¹. That relaxation, and any run in PBEsol with phonons or Berry phases, count in this record's times, but not in its values.", "The remaining notes are on the crystal's structure and ground state.", "The crystal lies 8 meV per atom above another structure of this formula, one from our own calculations in space group Pmn2_1 too but with its atoms arranged differently."]}, "run_times": {"this_property": ["r²SCAN+U finite-difference Γ-point phonons with their ground state (18 atoms, 180 k-points, spin-polarised): 19 min on 16 vCPUs (Intel Xeon).", "r²SCAN+U single point with Berry-phase polarisation, 31 runs (18 atoms, 256 k-points, spin-polarised): 32 s to 2.0 min each on 16 vCPUs, summing to 39 min.", "HSE06 single point (18 atoms, 48 k-points, spin-polarised): 4.3 min on 16 vCPUs (Intel Xeon).", "HSE06 DFPT permittivity and Born charges with their ground state (18 atoms, 48 k-points, further k-points of its own for the field's response, spin-polarised): 4.1 min on 32 vCPUs (Intel Xeon).", "PBEsol+U single point, 6 runs (18 atoms, spin-polarised): from 14 s (48 k-points) to 36 s (192 k-points) on 4 vCPUs (Intel Xeon), summing to 2.2 min.", "PBEsol+U search for the lowest filling of the orbitals, 2 runs (18 atoms, 18 k-points, spin-polarised, light settings): 6 s to 2.4 min each on 4 vCPUs.", "PBEsol+U relaxation (18 atoms, 100 k-points, spin-polarised, 5 steps): 97 s on 4 vCPUs (Intel Xeon Platinum 8259CL).", "PBEsol+U single point with band energies, 4 runs (18 atoms, 180 k-points, spin-polarised): from 28 s (bands at 5 k-points) to 2.7 min (bands at 108 k-points) on 4 vCPUs (Intel Xeon), summing to 5.3 min.", "PBEsol+U DFPT Γ-point phonons, permittivity and Born charges with their ground state (18 atoms, 180 k-points, further k-points of its own for the field's response, spin-polarised): 5.6 min on 16 vCPUs (Intel Xeon).", "Together these used 21 vCPU-hours."]}}